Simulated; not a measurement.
{"formula": "CrMn5Co2", "space_group": "I4/mmm", "property": "magnetic ground state among collinear orders", "method": {"name": "r²SCAN", "program": "dft", "known_error": "On metals of V to Ni other than oxides and halides in our tests, it told rightly whether a magnet has a net moment or is an antiferromagnet in 82 of 96, made strong magnets' net moments 14% too large on average, and gave moments to 13 of 22 that have no magnetic order. Its competing phases and elements may have used any of our builds. Put on one zero, their energies agreed within 0.13 meV per atom in nine of ten, but about one magnetic run in fifty ended in another state."}, "notes": ["The moments are spins alone, and a site's is that within a sphere whose radius is about 0.4 of its atom's shortest bond.", "A label such as Mn1 counts that element's sites, in the structure's order.", "The polarisation is averaged over about 0.1 eV.", "Moments that are too large can reverse the polarisation's sign, as they do in iron.", "r²SCAN puts the magnetic metals Cr, Fe and Co too low in energy beside many of their compounds, so one that has been made can seem unstable, most of all where that element is among its competing phases.", "In our tests r²SCAN made most magnetic metals' net moments too large, a few by over half. A weak moment can be several times too large, and even a large one may not be real.", "r²SCAN's large moments on Mn made several metals' volumes over 5% too large in our tests."], "caution": "Some of these results are doubtful; see the notes after them.", "structure": {"cell": {"a": 5.705, "c": 6.292}, "sites": [["Cr", "2a", 0, 0, 0], ["Mn", "2b", 0, 0, 0.5], ["Mn", "8f", 0.25, 0.25, 0.25], ["Co", "4c", 0, 0.5, 0]], "relaxed_in": "r²SCAN", "starting_structure": "a calculated one from the Alexandria database"}, "values": {"magnetic_order": "ferrimagnetic", "kind_of_order_is_decided_in_this_method": true, "net_moment_μB_per_formula_unit": 9.22, "magnetisation_T": 1.05, "site_moments_μB": {"Cr": -3.05, "Mn1": -3.62, "Mn2": 3.36, "Co": 1.52}, "spin_polarisation_at_fermi_level_percent": 5, "list_of_orders": [{"order": "the ground state's order (spins opposed in all of the Cr–Mn2 pairs at 2.56 Å, all of the Mn1–Mn2 pairs at 2.56 Å and none of the Mn2–Mn2 pairs at 2.85 Å)", "energy_meV_per_magnetic_atom": -425}, {"order": "Cr opposed to Mn and Co (spins opposed in all of the Cr–Mn2 pairs at 2.56 Å, none of the Mn1–Mn2 pairs at 2.56 Å and none of the Mn2–Mn2 pairs at 2.85 Å)", "energy_meV_per_magnetic_atom": -314}, {"order": "spins opposed in half of the Cr–Mn2 pairs at 2.56 Å, half of the Mn1–Mn2 pairs at 2.56 Å and all of the Mn2–Mn2 pairs at 2.85 Å (1.2 μB on Co)", "energy_meV_per_magnetic_atom": -151}, {"order": "parallel spins (2.2 μB on Cr)", "energy_meV_per_magnetic_atom": 0}]}, "ground_state": {"method": "r²SCAN", "program": "dft", "energy_above_hull_meV_per_atom": 39}, "notes_on_the_results": {"notes": ["By their coarse meshes of k-points, the list's energies can be several meV off.", "Spins are opposed in all of the Cr–Mn2 pairs at 2.56 Å and in all of the Mn1–Mn2 pairs at 2.56 Å.", "This is the lowest state found from 58 collinear starts. The list's distances and energies, per Cr or Mn or Co atom, are from rougher runs with fewer k-points, on one structure close to the final one. With the two compared states relaxed and with the full k-points, this state lies 93 meV per Cr or Mn or Co atom below the state that parallel spins led to. Some spins of a parallel start turned over by themselves, so there is no relaxed parallel state to compare with. The list leaves out further states, from −150 up."]}}